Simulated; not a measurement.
{"material": "amorphous SiO₂/largely crystalline HfO₂ with an oxide layer of 75% Al and 25% Ba", "family": "dipole layers between amorphous silica and largely crystalline hafnia", "design": {"dopant": "Ba", "codopant": "Al", "share": 75}, "added_cations_1e14_per_cm2": {"Al": 5.44, "Ba": 1.81}, "method": "Learned potentials made this structure. NEP89 quenched the two films, and PET-MAD relaxed them, and then, with every mass set to 25 u, melted the middle of the stack at 5000 K, held it at 3200 K for 4.5 ps, cooled it to 1400 K in 9 ps and then to 100 K, and relaxed it. r²SCAN at 500 eV (PAW, Γ point, dipole correction) then relaxed it for up to 12 steps, towards 0.12 eV/Å. Atoms tagged 0 stayed where the potentials put them, and those tagged 2 moved as one body. The undoped stacks' and crystalline oxides' values were calculated beforehand in the DFT code, with the same PAW files. A threshold shift is the vacuum step of a blank, which is the same stack with a layer of HfO₂, less this stack's.", "check_against_measurements": "This method missed its check: for six elements, differences between mean shifts were 0.32 V off, where 0.25 was allowed and predicting no change gives 0.44. That supports a large change's direction, and not its size. The other quantities are unchecked. Measured with Al alone, in other stacks: +40 mV for each 10¹⁴/cm² (Suarez-Segovia et al., IEEE Electron Device Letters), and +0.12 V for 0.56 nm of its oxide (Zheng et al., IEEE Transactions on Electron Devices, 2022). No measured shift was compared for Ba.", "limits": "There is no silicon channel, gate metal or fixed charge, and the layer was put at the interface by hand. The potentials have no explicit long-range electrostatics. PET-MAD's energies favour large dipoles more than r²SCAN's do, so it probably exaggerates differences between layers. The slab's free faces can set its gap. The melt's height is fixed by an assumed volume for each oxide, which the added thickness mostly repeats.", "note": "This is one small glass. Its step scatters from glass to glass by 0.6 to 1.2 V, depending on the layer, so only the mean of many is a prediction. A state's shares are as the DFT code divides it among the atoms, and another division would give other shares.", "zero_of_the_shifts": "The blank only adds HfO₂ to HfO₂, which should shift nothing, yet its vacuum step lies 0.26 ± 0.05 V from that of the stack with no layer, for an unknown cause. So the zero of these shifts is unsure by about that much, and those from the blank were mostly more negative than the measured ones.", "threshold_shift_of_all_cells_V": {"mean": -0.43, "standard_error": 0.08, "cells": 127, "mean_from_the_stack_with_no_layer": -0.165}, "r2SCAN": {"vacuum_step_hafnia_less_silica_eV": -2.38, "slab_gap_eV": 3.466, "highest_filled_state_shares": {"O": 0.95, "Si": 0.03, "Hf": 0.0, "Al": 0.02, "Ba": 0.0}, "lowest_empty_state_shares": {"O": 0.4, "Si": 0.0, "Hf": 0.6, "Al": 0.0, "Ba": 0.0}, "threshold_shift_V": 0.788, "largest_force_left_eV_per_angstrom": 0.069, "dopants": {"Al": {"effective_coordination_number": 4.21, "oxygen_bond_angstrom": 1.794, "share_of_its_oxygens_on_Si": 0.14, "share_of_its_oxygens_on_Hf": 0.82}, "Ba": {"effective_coordination_number": 5.83, "oxygen_bond_angstrom": 2.77, "share_of_its_oxygens_on_Si": 0.43, "share_of_its_oxygens_on_Hf": 0.5}}, "Si_O_Si_bridges": 46, "oxygens_on_one_Si": 5, "O_O_bonds": 0}, "structure_from_the_learned_potentials": {"cell_angstrom": [10.5, 10.5, 29.0], "elements": "O O O Si O Si O Si O O O Si Si O Si O Si O O Si O O O Si Si O O O Si Si O Si O Si O Si O Si O Si O O Si O Si O O O O Si O O O O O O O O O O Si O Si O Si O O O O O Si O O O O O Hf O Hf Hf Hf Hf O O O O Hf O O Hf O O Hf O O Hf O O Hf O O O Hf O O O O Hf O Hf Hf O O O Hf O Hf O Hf O Hf O O Hf O O O O O O O O O O Hf Hf O Hf O Hf O O Hf O Al O Al O Ba Al O O O Al O Al Ba O O O O O Al", "tags": "0001011001011100000101101101110001101010100110110100101011000011010100011111211122112121222222122211211121212212221112121112222121121121221221121111111111111111111", "positions_angstrom": [[5.747, 2.725, 7.812], [1.735, 3.892, 5.843], [0.318, 4.396, 7.99], [6.263, 3.059, 9.343], [6.294, 5.914, 7.672], [3.651, 4.248, 10.828], [2.32, 4.243, 9.891], [0.259, 4.372, 6.362], [9.318, 0.576, 5.582], [6.155, 5.314, 12.827], [5.131, 6.697, 5.576], [9.762, 8.625, 11.761], [0.934, 4.96, 9.393], [0.682, 2.252, 12.099], [8.843, 1.992, 6.242], [10.344, 5.91, 5.959], [7.461, 5.685, 8.774], [9.013, 8.357, 6.221], [1.593, 8.544, 7.946], [6.722, 8.928, 11.129], [6.5, 4.325, 5.621], [5.767, 9.005, 9.791], [0.015, 10.181, 12.244], [5.953, 2.95, 6.223], [1.508, 8.093, 9.498], [5.967, 7.758, 11.994], [3.918, 0.04, 8.808], [10.284, 4.784, 10.543], [10.294, 5.391, 12.059], [4.273, 8.964, 9.157], [9.634, 3.344, 5.752], [9.035, 6.769, 6.423], [1.346, 0.962, 8.614], [1.719, 3.229, 12.908], [6.249, 2.013, 13.218], [6.416, 5.857, 6.042], [0.328, 8.729, 10.359], [2.049, 9.017, 6.463], [6.807, 1.975, 10.438], [10.226, 0.905, 8.645], [6.86, 6.198, 10.219], [4.352, 7.884, 7.915], [3.193, 3.701, 6.571], [1.349, 6.499, 9.337], [5.827, 6.203, 11.515], [0.735, 9.336, 5.606], [3.021, 8.456, 10.109], [4.255, 5.755, 11.168], [9.304, 1.963, 7.811], [7.037, 1.378, 11.948], [8.743, 6.346, 7.996], [9.842, 10.011, 7.918], [1.718, 2.761, 17.349], [4.4, 3.028, 5.658], [8.318, 8.688, 10.89], [3.531, 5.275, 7.052], [4.906, 3.586, 10.064], [3.194, 3.386, 12.171], [7.236, 1.981, 5.907], [2.794, 10.474, 6.57], [9.833, 9.723, 6.318], [7.792, 6.409, 5.468], [10.08, 1.13, 11.697], [1.71, 2.644, 14.414], [3.943, 6.858, 6.678], [9.752, 1.12, 10.14], [7.516, 4.09, 9.091], [10.444, 7.014, 12.006], [2.828, 7.73, 5.865], [3.059, 2.506, 7.693], [2.815, 0.906, 7.923], [6.572, 10.332, 11.918], [5.194, 6.083, 16.816], [4.682, 7.222, 14.621], [1.194, 4.805, 12.79], [1.647, 0.202, 16.17], [0.507, 5.626, 23.102], [2.191, 2.926, 19.875], [9.233, 3.855, 17.733], [0.685, 1.603, 18.957], [2.258, 8.29, 21.997], [7.506, 5.627, 23.102], [7.364, 8.116, 17.83], [7.813, 5.294, 18.333], [7.507, 6.879, 21.518], [5.59, 0.638, 18.928], [9.256, 8.29, 22.0], [5.84, 2.935, 19.93], [7.504, 4.155, 21.714], [5.753, 3.039, 22.004], [0.505, 9.405, 21.714], [9.254, 4.479, 23.529], [7.507, 0.374, 23.108], [7.504, 1.628, 21.526], [0.349, 10.181, 18.684], [0.506, 0.373, 23.108], [5.76, 9.727, 23.529], [2.256, 4.477, 23.531], [5.826, 4.419, 17.902], [9.271, 4.024, 15.807], [7.509, 9.408, 21.71], [9.232, 7.677, 19.761], [7.195, 6.882, 19.416], [8.035, 10.447, 18.683], [5.751, 1.671, 23.48], [10.423, 6.647, 14.907], [2.254, 6.919, 23.469], [0.888, 6.666, 19.376], [5.756, 6.922, 23.472], [4.005, 5.626, 23.1], [6.064, 5.807, 14.752], [4.002, 4.153, 21.712], [9.254, 9.725, 23.532], [9.257, 1.669, 23.48], [2.123, 9.35, 17.564], [9.819, 1.926, 17.54], [5.792, 2.02, 15.143], [2.253, 1.667, 23.482], [9.331, 8.96, 18.083], [5.753, 4.481, 23.526], [4.048, 1.849, 19.407], [0.435, 4.822, 18.541], [9.084, 8.635, 13.321], [2.254, 3.036, 22.006], [0.505, 6.878, 21.516], [4.006, 6.879, 21.516], [2.258, 9.724, 23.527], [7.892, 6.509, 15.03], [9.258, 6.92, 23.474], [9.28, 2.71, 19.836], [4.005, 1.705, 15.632], [0.506, 1.626, 21.524], [2.475, 8.024, 19.79], [5.565, 8.093, 19.888], [9.254, 3.038, 22.005], [6.224, 9.803, 17.617], [4.003, 1.628, 21.524], [5.759, 8.29, 21.997], [0.579, 7.849, 17.866], [4.008, 0.374, 23.107], [4.01, 9.406, 21.713], [9.132, 4.861, 13.014], [7.48, 1.734, 19.388], [0.506, 4.153, 21.714], [4.062, 6.862, 19.724], [8.631, 1.514, 12.394], [9.301, 5.328, 14.689], [2.703, 0.541, 18.75], [9.624, 0.944, 15.062], [2.301, 1.858, 15.909], [2.744, 5.72, 19.038], [5.464, 5.698, 19.433], [4.438, 8.95, 17.326], [9.146, 7.864, 14.846], [6.652, 0.467, 16.05], [2.286, 4.086, 18.445], [2.099, 7.416, 13.722], [4.049, 3.472, 18.127], [2.522, 7.83, 16.23], [7.277, 2.889, 17.761], [9.232, 9.088, 16.103], [5.996, 3.958, 15.672], [4.218, 7.49, 16.306]]}, "structure_after_r2SCAN": {"cell_angstrom": [10.5, 10.5, 29.0], "elements": "O O O Si O Si O Si O O O Si Si O Si O Si O O Si O O O Si Si O O O Si Si O Si O Si O Si O Si O Si O O Si O Si O O O O Si O O O O O O O O O O Si O Si O Si O O O O O Si O O O O O Hf O Hf Hf Hf Hf O O O O Hf O O Hf O O Hf O O Hf O O Hf O O O Hf O O O O Hf O Hf Hf O O O Hf O Hf O Hf O Hf O O Hf O O O O O O O O O O Hf Hf O Hf O Hf O O Hf O Al O Al O Ba Al O O O Al O Al Ba O O O O O Al", "tags": "0001011001011100000101101101110001101010100110110100101011000011010100011111211122112121222222122211211121212212221112121112222121121121221221121111111111111111111", "positions_angstrom": [[5.747, 2.725, 7.812], [1.735, 3.892, 5.843], [0.318, 4.396, 7.99], [6.267, 3.071, 9.326], [6.294, 5.914, 7.672], [3.674, 4.328, 10.754], [2.343, 4.298, 9.825], [0.259, 4.372, 6.362], [9.318, 0.576, 5.582], [6.198, 5.334, 12.727], [5.131, 6.697, 5.576], [9.743, 8.683, 11.64], [0.936, 4.99, 9.361], [0.693, 2.305, 12.084], [8.843, 1.992, 6.242], [10.344, 5.91, 5.959], [7.461, 5.685, 8.774], [9.013, 8.357, 6.221], [1.593, 8.544, 7.946], [6.76, 8.978, 11.064], [6.5, 4.325, 5.621], [5.771, 9.042, 9.759], [0.013, 10.225, 12.229], [5.953, 2.95, 6.223], [1.52, 8.124, 9.489], [6.026, 7.803, 11.941], [3.918, 0.04, 8.808], [10.27, 4.789, 10.481], [10.295, 5.47, 11.955], [4.279, 8.971, 9.143], [9.634, 3.344, 5.752], [9.035, 6.769, 6.423], [1.346, 0.962, 8.614], [1.747, 3.341, 12.799], [6.274, 2.073, 13.168], [6.416, 5.857, 6.042], [0.363, 8.838, 10.311], [2.049, 9.017, 6.463], [6.791, 1.974, 10.406], [10.226, 0.905, 8.645], [6.889, 6.242, 10.189], [4.352, 7.884, 7.915], [3.193, 3.701, 6.571], [1.324, 6.536, 9.352], [5.849, 6.258, 11.455], [0.735, 9.336, 5.606], [3.032, 8.458, 10.11], [4.266, 5.837, 11.106], [9.304, 1.963, 7.811], [7.058, 1.409, 11.912], [8.743, 6.346, 7.996], [9.842, 10.011, 7.918], [1.818, 3.019, 17.15], [4.4, 3.028, 5.658], [8.336, 8.768, 10.712], [3.531, 5.275, 7.052], [4.931, 3.652, 10.027], [3.218, 3.46, 12.082], [7.236, 1.981, 5.907], [2.794, 10.474, 6.57], [9.833, 9.723, 6.318], [7.792, 6.409, 5.468], [10.096, 1.174, 11.674], [1.8, 2.834, 14.319], [3.943, 6.858, 6.678], [9.752, 1.147, 10.13], [7.516, 4.09, 9.091], [10.447, 7.081, 11.865], [2.828, 7.73, 5.865], [3.059, 2.506, 7.693], [2.815, 0.906, 7.923], [6.617, 10.359, 11.894], [5.323, 6.322, 16.625], [4.775, 7.355, 14.388], [1.21, 4.904, 12.668], [1.752, 0.449, 16.014], [0.733, 5.941, 22.788], [2.405, 3.217, 19.608], [9.46, 4.088, 17.544], [0.908, 1.814, 18.755], [2.484, 8.606, 21.683], [7.732, 5.942, 22.788], [7.604, 8.305, 17.531], [8.027, 5.492, 18.095], [7.734, 7.194, 21.204], [5.794, 0.898, 18.759], [9.482, 8.605, 21.686], [6.069, 3.252, 19.597], [7.731, 4.47, 21.4], [5.98, 3.354, 21.69], [0.732, 9.72, 21.4], [9.481, 4.794, 23.215], [7.734, 0.689, 22.794], [7.73, 1.943, 21.212], [0.555, 10.393, 18.528], [0.732, 0.688, 22.794], [5.987, 10.042, 23.216], [2.482, 4.792, 23.218], [6.019, 4.637, 17.693], [9.504, 4.164, 15.619], [7.735, 9.723, 21.397], [9.462, 7.917, 19.47], [7.438, 7.107, 19.122], [8.197, 10.612, 18.52], [5.977, 1.986, 23.166], [10.526, 6.839, 14.722], [2.481, 7.234, 23.156], [1.088, 6.948, 19.089], [5.982, 7.237, 23.158], [4.231, 5.942, 22.786], [6.177, 5.978, 14.596], [4.229, 4.468, 21.398], [9.48, 10.04, 23.218], [9.484, 1.984, 23.166], [2.317, 9.561, 17.328], [9.92, 2.085, 17.438], [5.937, 2.175, 15.094], [2.48, 1.982, 23.169], [9.54, 9.228, 17.813], [5.98, 4.796, 23.212], [4.252, 2.126, 19.112], [0.646, 5.111, 18.289], [8.958, 8.639, 13.116], [2.48, 3.351, 21.693], [0.732, 7.193, 21.203], [4.233, 7.194, 21.203], [2.485, 10.04, 23.213], [8.005, 6.664, 14.937], [9.485, 7.235, 23.16], [9.452, 3.069, 19.586], [4.145, 1.885, 15.564], [0.732, 1.942, 21.211], [2.693, 8.317, 19.471], [5.82, 8.422, 19.54], [9.48, 3.354, 21.692], [6.348, 9.919, 17.551], [4.229, 1.943, 21.211], [5.985, 8.606, 21.684], [0.77, 8.095, 17.572], [4.234, 0.689, 22.794], [4.237, 9.722, 21.4], [9.136, 4.974, 12.925], [7.714, 1.962, 19.072], [0.732, 4.468, 21.401], [4.286, 7.154, 19.4], [8.647, 1.584, 12.356], [9.408, 5.512, 14.558], [2.899, 0.821, 18.498], [9.774, 1.262, 14.943], [2.44, 2.068, 15.764], [2.955, 6.007, 18.742], [5.685, 5.987, 19.198], [4.551, 9.107, 17.148], [9.233, 8.042, 14.681], [6.748, 0.583, 15.985], [2.459, 4.367, 18.181], [2.216, 7.554, 13.429], [4.206, 3.745, 17.844], [2.656, 8.113, 15.92], [7.471, 3.096, 17.45], [9.438, 9.342, 15.845], [6.118, 4.152, 15.523], [4.326, 7.693, 16.047]]}, "run_times": ["melt and quench of 2 cells with the learned potential PET-MAD, 64 runs (163 atoms): 2,420 to 5,878 s each on 4 vCPUs (AMD EPYC, Intel Xeon).", "r²SCAN relaxation, 127 runs (163 atoms): 106 to 1,000 s each on 16 vCPUs (AMD EPYC, Intel Xeon).", "HSE06 single point, 4 runs (163 atoms): 404 to 1,352 s each on 16 vCPUs (AMD EPYC, Intel Xeon)."]}